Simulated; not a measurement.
{"formula": "Y2Pt2In", "space_group": "P4/mbm", "property": "relaxed structure and formation energy", "method": {"name": "r²SCAN", "program": "our DFT code", "known_error": "On alloys and other crystals with few anions or none in our tests, it missed measured formation enthalpies by 0.05 eV per atom and volumes by 1.5% on average."}, "notes": ["A learned potential took the relaxation's first steps, and DFT finished it. No distortion of lower symmetry was looked for, except any that an order of spins or orbitals brings, so the crystal may be unstable against one.", "The values with spin–orbit coupling rest on a further run, with no atom moved. All the others leave it out. In our tests on six compounds, our DFT code and VASP differed by 0.01 eV per atom on average in the coupling's effect on the formation energy.", "The hull is built from a list of measured and predicted phases of these elements, in the same method. Most of those were relaxed by a learned potential and then loosely by DFT, which in a few left the potential's cell as it was.", "In our tests the cohesive energies of 22 transition metals missed by 0.4 eV per atom on average, and a compound carries its elements' errors in proportion.", "The states at the Fermi level are averaged over about 0.1 eV.", "The formation energy is relative to hcp Y (ferromagnetic in r²SCAN, unlike the real metal; the moments lower it by about 40 meV per atom), fcc Pt and tetragonal In."], "caution": "Some of these results are doubtful; see the notes after them.", "values": {"formation_energy_eV_per_atom": -1.186, "energy_above_hull_meV_per_atom": 31, "cohesive_energy_eV_per_atom": 5.59, "band_gap_eV": 0.0, "states_at_fermi_level_per_eV_per_atom": 0.59, "unenhanced_sommerfeld_coefficient_mJ_per_K2_per_mol_of_atoms": 1.38, "density_g_per_cm3": 10.31, "volume_Å3_per_atom": 21.99, "magnetic_order": "none", "formation_energy_with_spin_orbit_eV_per_atom": -1.158, "band_gap_with_spin_orbit_eV": 0.0, "states_at_fermi_level_with_spin_orbit_per_eV_per_atom": 0.64, "dimensions_of_bonding": 3, "is_polar": false, "nearest_neighbours_Å": {"Pt–Pt": 2.85, "Y–Pt": 2.85, "Pt–In": 3.02}, "neighbours": {"Y": "6 Pt (2 at 2.85 and 4 at 2.98 Å), 4 In at 3.41 Å and 3 Y (2 at 3.69 and 1 at 3.72 Å)", "Pt": "1 Pt at 2.85 Å, 6 Y (2 at 2.85 and 4 at 2.98 Å) and 2 In at 3.02 Å", "In": "4 Pt at 3.02 Å, 8 Y at 3.41 Å and 2 In at 3.69 Å"}, "lowest_mixture_of_other_formulas": [{"formula": "YPtIn", "space_group": "P-62m", "share_of_atoms": 0.6, "formation_energy_eV_per_atom": -1.126, "structure_is_from": "the Materials Project"}, {"formula": "YPt", "space_group": "Pnma", "share_of_atoms": 0.4, "formation_energy_eV_per_atom": -1.351, "structure_is_from": "the Materials Project"}], "energy_above_that_mixture_meV_per_atom": 31}, "structure": {"cell": {"a": 7.718, "c": 3.691}, "sites": [["Y", "4g", 0.1702, 0.6702, 0], ["Pt", "4h", 0.3694, 0.8694, 0.5], ["In", "2b", 0, 0, 0.5]], "relaxed_in": "r²SCAN", "before_relaxation": {"source": "a calculated one from the Materials Cloud three-dimensional crystals database, as copied in the data set Massive Atomic Diversity", "space_group": "P4/mbm", "cell": {"a": 7.676, "c": 3.623}, "sites": [["Y", "4g", 0.1705, 0.6705, 0], ["Pt", "4h", 0.3702, 0.8702, 0.5], ["In", "2b", 0, 0, 0.5]]}}, "notes_on_the_results": {"notes": ["Learned potentials relaxed some other structures of this formula and put them higher, and DFT didn't calculate them, so one may still be lower. The nearest is in space group Cmmm, and is estimated to lie about 40 meV per atom higher.", "The relaxed crystal is itself among the listed phases, one built by analogy with a form of Ce₂Pt₂In.", "No lower state came from starting with parallel or opposed spins."]}, "run_times": {"relaxation_and_ground_state": ["Our DFT code, r²SCAN single point, 9 runs (10 atoms): from 7 s (160 k-points, light settings) to 91 s (160 k-points, spin-polarised, light settings) on 4 vCPUs (Intel Xeon), summing to 6.2 min.", "Our DFT code, r²SCAN single point, 3 runs (20 atoms, 96 k-points, spin-polarised, light settings): 18 to 26 s each on 16 vCPUs, summing to 68 s.", "Our DFT code, r²SCAN relaxation (10 atoms, 160 k-points, 4 steps): 28 s on 4 vCPUs (AMD EPYC).", "Our DFT code, r²SCAN single point with band energies (10 atoms, 275 k-points, bands at 106 k-points): 10 s on 16 vCPUs (AMD EPYC).", "Our DFT code, r²SCAN single point with density of states (10 atoms, 108 k-points, 864-point k-mesh for the density of states): 24 s on 4 vCPUs (Intel Xeon).", "Our DFT code, r²SCAN+SOC single point with density of states (10 atoms, 108 k-points, 864-point k-mesh for the density of states): 75 s on 16 vCPUs (AMD EPYC).", "Together these used 69 vCPU-minutes."]}}